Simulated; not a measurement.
{"step": "ring-C6* → chain-C6*", "abbreviations": {"ring-C6": "a ring of bare carbon atoms, C6", "chain-C6": "a chain of bare carbon atoms, C6"}, "face": "NiAl(110)", "about": "Part of a survey of atoms and small clusters of C, B, Si and P, some with N or O, which a precursor or co-reactant might leave in the thermal atomic layer deposition of NiAl on itself. The slab was cut from the crystal at rev-vdW-DF2's lattice (a = 2.881 Å), and is 6.2 Å thick, with its lowest 50% of atoms held and Al and Ni outermost. In rev-vdW-DF2 it had the lowest surface energy of 8 endings of 5 low-index faces that aren't polar, each in its smallest cell, at chemical potentials midway between those of the film's equilibria with its two neighbouring solids. In rev-vdW-DF2's tests of this slab with Cl, CO and an adatom, a finer k-mesh than the energies' moved an energy of adsorption by up to 0.02 eV (1.2%), a wider cell (where the site was the same) by 0.01 eV (1.1%), and more held layers by 0.04 eV (2.9%), where the percentages are of those energies' mean size.", "method": "Plane-wave PAW DFT in our DFT code. rev-vdW-DF2 made the structures and vibrations, from starts that learned potentials proposed, and r²SCAN+rVV10, optB88-vdW and RPBE are single points on those structures. optB88-vdW is close kin to rev-vdW-DF2, so their agreement shows little, and RPBE has no dispersion, so it binds large fragments too weakly. A star marks what is adsorbed. Each fragment is alone in its cell on a clean face, where a film that grows is crowded and rough. Energies are electronic, with no zero-point energy unless they say so. The slab is Al32Ni32, with its lowest 32 atoms held, in a cell of 0.94 nm² by 20 Å, with a dipole correction. Its k-mesh is 2×2 shifted for structures and 3×3 for energies, which are extrapolated from a Gaussian smearing of 0.2 eV. Each energy had a search for lower electronic states. rev-vdW-DF2's also tested for a magnet, and the other methods have spin only where it found one. Wavenumbers are with the slab held still, so by the reduced mass the stretch of a bond to one of its atoms is too low, by up to about half where that atom is much the lighter. Reactants and products are each at their lowest found, and apart, from runs that aren't among those timed here. Atoms count as bonded within 1.22 times the sum of their covalent radii plus 0.1 Å, and hollows of different stacking aren't told apart.", "search": "The learned potential PET-MAD began 18 scans and 40 guesses with the bonds half made, and refined the lowest, which it also tried at 24 other places. Another learned potential climbed from 32 copies of the lowest tops. DFT tried 2 of the lowest paths, and a lower one may exist. Moves between sites and conformers are taken to be faster than the step. One calculator jumped between all these structures, which is the likely cause of any warning on its trajectory's energy.", "known_errors": ["Against 15 barriers of small molecules on Ru, Rh, Ir and NiAl, derived from measurements (three are those of functionals that match molecular beams, one of them RPBE), the mean absolute error was 0.41 eV (46% of the mean size) in rev-vdW-DF2, 0.50 (55%) in r²SCAN+rVV10, 0.35 (39%) in optB88-vdW and 0.16 (18%) in RPBE. On average rev-vdW-DF2 put the 7 from the gas 0.56 eV (77%) too low, the 5 splittings on the surface 0.29 eV (31%) too low and the 3 recombinations 0.28 eV (22%) too high. In rev-vdW-DF2, 29 differences between them of over 0.2 eV (0.87 on average) were 58% off, and 86% had the right sign. So rev-vdW-DF2 missed our pass mark (0.2 eV and 25%, with differences under 50% off and 85% right in sign). RPBE met it. Trends between faces are barely tested. No measured case had a halogen, a precursor or a large ligand, or was on Mo or a silicide.", "No measured case had B, Si, P, a bare cluster or a C–C scission, and the error in an energy of formation grows with each atom.", "A random 162 steps were searched again on PET-MAD alone, about three times as hard and from another seed. In rev-vdW-DF2 its top was over 0.1 eV lower (about 14% of a typical barrier) in 24, and that much higher in 11. Only 10 of the lower ones were converged saddles that lead to the products, and those were at most 0.5 eV lower.", "As a test of the program alone, VASP made r²SCAN+rVV10 single points on the same structures for 1099 steps of smaller fragments without spin. Its barriers differed from our DFT code's by a mean 0.004 eV (0.6% of their mean size), and by at most 0.03."], "outcome": "The top is a saddle that was converged on DFT's forces, with a negative curvature along its mode. DFT relaxations from its two sides gave the structures before and after it. Those could stop at 0.05 eV/Å, so either may be a shelf and no true minimum.", "top_above_the_reactants_eV": {"rev-vdW-DF2": 0.7, "r²SCAN+rVV10": 0.6, "optB88-vdW": 0.75, "RPBE": 0.56, "range": "0.19 eV, 29% of their mean size (0.15 eV without RPBE)"}, "reaction_energy_eV": {"rev-vdW-DF2": -1.2, "r²SCAN+rVV10": -1.35, "optB88-vdW": -1.19, "RPBE": -1.62, "range": "0.43 eV, 32% of their mean size (0.16 eV without RPBE)", "signs": "agree"}, "rates": {"about": "By transition-state theory, at kT/h over the highest in free energy of the top and the two sides, with no tunnelling, diffusion or count of equivalent paths. Where two fragments meet, a constant is per site, and is to be multiplied by both coverages. The adsorbate's atoms vibrate harmonically on a rigid slab, with imaginary modes and those under 50 cm⁻¹ raised to that, which understates the entropy of what is loosely bound.", "°C": [200, 300, 400], "forward": {"rev-vdW-DF2_zero_point_change_to_the_top_eV": -0.08, "rev-vdW-DF2_prefactor_over_the_top_at_300_°C_per_s": "2.5e+13", "log10_rate_constant_per_s": {"rev-vdW-DF2": [6.7, 7.9, 8.8], "r²SCAN+rVV10": [7.8, 8.8, 9.6], "optB88-vdW": [6.2, 7.5, 8.5], "RPBE": [8.3, 9.2, 9.9], "range": [2.1, 1.7, 1.4], "range_without_RPBE": [1.6, 1.3, 1.1]}}, "backward": {"rev-vdW-DF2_zero_point_change_to_the_top_eV": 0.0, "rev-vdW-DF2_prefactor_over_the_top_at_300_°C_per_s": "1.7e+11", "log10_rate_constant_per_s": {"rev-vdW-DF2": [-9.0, -5.5, -3.1], "r²SCAN+rVV10": [-9.5, -5.9, -3.5], "optB88-vdW": [-9.4, -5.9, -3.4], "RPBE": [-11.9, -8.0, -5.2], "range": [2.9, 2.5, 2.1], "range_without_RPBE": [0.5, 0.4, 0.4]}}}, "in_rev-vdW-DF2": {"apart": {"ring-C6*": "C to 1 Al and 1 Ni (×4); C to 2 Ni (×2)", "chain-C6*": "C to 1 Al and 2 Ni (×2); C to 1 Ni (×2)"}, "along_the_path": {"before": {"eV_against_the_top_on_the_structures_mesh": -0.68, "parting_C1–C6_Å": 1.44, "bonded": "C to 2 Al (×2); C to 1 Al and 1 Ni (×4)"}, "top": {"eV_against_the_top_on_the_structures_mesh": 0.0, "parting_C1–C6_Å": 1.98, "bonded": "C to 2 Al and 1 Ni; C to 1 Al and 1 Ni (×4); C to 2 Al"}, "after": {"eV_against_the_top_on_the_structures_mesh": -0.88, "parting_C1–C6_Å": 3.34, "bonded": "C to 2 Al and 1 Ni; C to 1 Al and 1 Ni (×3); C to 2 Al; C to 2 Al and 2 Ni"}}, "at_the_top": {"bonds_to_the_slab_Å": {"C1–Al(s)": [2.03, 2.28], "C1–Ni(s)": [2.25], "C2–Ni(s)": [2.05], "C2–Al(s)": [2.32], "C3–Ni(s)": [1.93], "C3–Al(s)": [2.38], "C4–Al(s)": [2.02, 2.4], "C5–Ni(s)": [2.02], "C5–Al(s)": [2.21], "C6–Ni(s)": [1.89], "C6–Al(s)": [2.14]}, "own_bonds_Å": {"C1–C2": 1.34, "C2–C3": 1.4, "C3–C4": 1.44, "C4–C5": 1.43, "C5–C6": 1.36}, "bader_charge_e": -2.83, "bader_charges_e": {"C1": -0.75, "C2": -0.34, "C3": -0.25, "C4": -0.61, "C5": -0.4, "C6": -0.47}, "work_function_eV": {"clean": 4.89, "with_it": 5.02}, "d_band_centre_of_the_bonded_atoms_when_clean_eV": -1.53, "largest_move_of_a_slab_atom_Å": 0.27, "wavenumbers_cm-1": "468i 166 230 235 336 371 404 443 489 518 568 596 741 952 1003 1122 1342 1468", "structure_Å": "C1 0.00 0.00 1.41; C2 0.22 -1.31 1.57; C3 -0.58 -2.47 1.52; C4 -2.01 -2.31 1.55; C5 -2.53 -0.99 1.46; C6 -1.96 0.23 1.29; Al(s) 0.52 1.49 0.13; Al(s) -1.17 -1.01 -0.27; Ni(s) 1.38 -0.98 -0.08; Ni(s) -0.15 -3.42 -0.10; Al(s) -2.93 -3.45 0.16; Ni(s) -3.77 -0.85 -0.12; Ni(s) -2.16 1.47 -0.13"}}, "run_times": ["a search for a fragment's poses with the learned potential PET-MAD (70 atoms): 600 s on 16 vCPUs (Intel Xeon).", "a search for a step's saddles with the learned potential PET-MAD (70 atoms): 481 s on 16 vCPUs (Intel Xeon).", "rev-vdW-DF2 search for a saddle and its ends in our DFT code, with the learned potential PET-MAD choosing the steps (70 atoms): 1,661 s on 16 vCPUs (Intel Xeon).", "rev-vdW-DF2 relaxation of a slab in our DFT code (64 atoms): 23 s on 16 vCPUs (AMD EPYC).", "rev-vdW-DF2 single point on a slab in our DFT code, with a search for lower electronic states, 3 runs (64 to 70 atoms): 11 to 187 s each on 16 vCPUs (AMD EPYC, Intel Xeon).", "r²SCAN+rVV10 single point on a slab in our DFT code, with a search for lower electronic states, 2 runs (64 to 70 atoms): 55 to 207 s each on 16 vCPUs (AMD EPYC, Intel Xeon).", "optB88-vdW single point on a slab in our DFT code, with a search for lower electronic states, 2 runs (64 to 70 atoms): 19 to 127 s each on 16 vCPUs (AMD EPYC, Intel Xeon).", "RPBE single point on a slab in our DFT code, with a search for lower electronic states, 2 runs (64 to 70 atoms): 16 to 26 s each on 16 vCPUs (AMD EPYC).", "searches for saddles and their ends with a learned potential, and not DFT (70 atoms): 17 s on one shared H100.", "rev-vdW-DF2 force constants of an adsorbate by finite differences in our DFT code (70 atoms): 283 s on 16 vCPUs (AMD EPYC)."]}